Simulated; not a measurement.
{"formula": "FrHBr2", "space_group": "C2/c", "property": "electric field gradients and quadrupole couplings", "method": {"name": "r²SCAN+rVV10", "program": "dft", "known_error": "In our tests on 74 crystals, 83 quadrupole couplings of various elements lay typically 10% from the measured ones, and within 25% four times in five, though small ones can be far off."}, "notes": ["The gradients are for atoms at rest. Vzz is the tensor's principal value of largest size. A coupling is the size of eQVzz/h, for the isotope's tabulated quadrupole moment Q (Stone, IAEA, INDC(NDS)-0833, 2021).", "We haven't compared a gradient at Fr with measurement, so the known error doesn't cover it.", "Our tests had no ²H.", "The values leave out spin–orbit coupling.", "The remaining notes are on the crystal's structure and ground state.", "Nearly all the compounds of Fr from which the hull is built are copies of like elements' compounds, so a missing competing phase is likelier than usual.", "The gap of a halide in r²SCAN+rVV10 is typically 25 to 35% too narrow, by our tests."], "values": {"sites": {"Fr": {"Vzz_1e21_V_per_m2": -6.7, "asymmetry": 0.63}, "H": {"Vzz_1e21_V_per_m2": 0.43, "asymmetry": 0.23, "isotope": "2H", "quadrupole_coupling_size_MHz": 0.03, "highest_NQR_line_MHz": 0.024}, "Br": {"Vzz_1e21_V_per_m2": 30.3, "asymmetry": 0.1, "Vzz_axis": "towards a neighbouring H", "isotope": "79Br", "quadrupole_coupling_size_MHz": 226, "highest_NQR_line_MHz": 113}}}, "structure": {"cell": {"a": 11.78, "b": 5.929, "c": 10.434, "beta": 120.33}, "sites": [["Fr", "4c", 0.25, 0.25, 0], ["H", "4a", 0, 0, 0], ["Br", "8f", 0.1033, 0.2192, 0.5922]], "relaxed_in": "r²SCAN+rVV10", "starting_structure": "a guess, made by putting other elements into another crystal's structure, with its cell estimated from like compounds, by learned potentials and a fit to DFT's volumes"}, "ground_state": {"method": "r²SCAN+rVV10", "program": "dft", "energy_above_hull_meV_per_atom": 16, "magnetic_order": "none"}, "notes_on_the_results": {"notes": ["Among the atoms of Br, Vzz lies along 2 different directions.", "By Löwdin's projections, Br's p orbital along the axis of Vzz holds 1.60 electrons, and the two across it 1.96 each on average. These counts move charge from anions to cations, so they compare only between sites with like neighbours, and to about 0.03 electron. In our tests such counts followed large changes of a gradient, but not always those of about 10%."]}, "run_times": {"this_property": ["r²SCAN+rVV10 single point with electric field gradients (8 atoms, 144 k-points): 38 s on 4 vCPUs (Intel Xeon).", "r²SCAN+rVV10 single point (8 atoms, 144 k-points): 46 s on 4 vCPUs (Intel Xeon).", "Together these used 5.6 vCPU-minutes."]}}